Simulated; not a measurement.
{"material": "amorphous SiO₂/largely crystalline HfO₂ with an oxide layer of 50% Sc and 50% Zr", "family": "dipole layers between amorphous silica and largely crystalline hafnia", "design": {"dopant": "Sc", "codopant": "Zr", "share": 50}, "added_cations_1e14_per_cm2": {"Sc": 3.63, "Zr": 3.63}, "method": "Learned potentials made this structure. NEP89 quenched the two films, and PET-MAD relaxed them, and then, with every mass set to 25 u, melted the middle of the stack at 5000 K, held it at 3200 K for 4.5 ps, cooled it to 1400 K in 9 ps and then to 100 K, and relaxed it. r²SCAN at 500 eV (PAW, Γ point, dipole correction) then relaxed it for up to 12 steps, towards 0.12 eV/Å. Atoms tagged 0 stayed where the potentials put them, and those tagged 2 moved as one body. The undoped stacks' and crystalline oxides' values were calculated beforehand in the DFT code, with the same PAW files. A threshold shift is the vacuum step of a blank, which is the same stack with a layer of HfO₂, less this stack's.", "check_against_measurements": "This method missed its check: for six elements, differences between mean shifts were 0.32 V off, where 0.25 was allowed and predicting no change gives 0.44. That supports a large change's direction, and not its size. The other quantities are unchecked. Measured with Sc alone, in other stacks: −0.05 V for a whole film of its oxide, with fixed charge taken out (Adachi et al., ECS Transactions 11(4), 157, 2007). No measured shift was compared for Zr.", "limits": "There is no silicon channel, gate metal or fixed charge, and the layer was put at the interface by hand. The potentials have no explicit long-range electrostatics. PET-MAD's energies favour large dipoles more than r²SCAN's do, so it probably exaggerates differences between layers. The slab's free faces can set its gap. The melt's height is fixed by an assumed volume for each oxide, which the added thickness mostly repeats.", "note": "This is one small glass. Its step scatters from glass to glass by 0.6 to 1.2 V, depending on the layer, so only the mean of many is a prediction. A state's shares are as the DFT code divides it among the atoms, and another division would give other shares.", "zero_of_the_shifts": "The blank only adds HfO₂ to HfO₂, which should shift nothing, yet its vacuum step lies 0.26 ± 0.05 V from that of the stack with no layer, for an unknown cause. So the zero of these shifts is unsure by about that much, and those from the blank were mostly more negative than the measured ones. This layer's mean shift is negative from the blank and positive from the stack with no layer, so the calculation doesn't show which way it moves a threshold.", "threshold_shift_of_all_cells_V": {"mean": -0.01, "standard_error": 0.059, "cells": 127, "mean_from_the_stack_with_no_layer": 0.251}, "r2SCAN": {"vacuum_step_hafnia_less_silica_eV": -1.622, "slab_gap_eV": 4.238, "highest_filled_state_shares": {"O": 0.95, "Si": 0.0, "Hf": 0.05, "Sc": 0.0, "Zr": 0.0}, "lowest_empty_state_shares": {"O": 0.28, "Si": 0.01, "Hf": 0.16, "Sc": 0.52, "Zr": 0.03}, "threshold_shift_V": 0.051, "largest_force_left_eV_per_angstrom": 0.112, "dopants": {"Sc": {"effective_coordination_number": 4.51, "oxygen_bond_angstrom": 2.065, "share_of_its_oxygens_on_Si": 0.33, "share_of_its_oxygens_on_Hf": 0.73}, "Zr": {"effective_coordination_number": 5.22, "oxygen_bond_angstrom": 2.093, "share_of_its_oxygens_on_Si": 0.29, "share_of_its_oxygens_on_Hf": 0.71}}, "Si_O_Si_bridges": 42, "oxygens_on_one_Si": 13, "O_O_bonds": 0}, "structure_from_the_learned_potentials": {"cell_angstrom": [10.5, 10.5, 29.0], "elements": "O Si Si O O Si Si O O Si O O O O O O Si Si O O O O O Si O O O O O Si O O Si Si Si O O O O O Si O Si O O Si O Si O O O O O O Si Si Si O Si O Si O O O O O Si Si Si O O O O O O O Hf O O Hf Hf O Hf O Hf O O Hf O O O Hf O O Hf O Hf O O Hf O O O O Hf O O O Hf Hf O O O Hf O Hf O Hf O O O Hf O Hf O Hf O O O Hf O O Hf O O Hf O Hf O O O Hf O O O O O O Sc O O Sc O O O Sc Zr O O Zr O O Zr O Sc Zr", "tags": "0111011010010010000011001111000001011000110100110100011000110100110110001221211212112121121222211112112222122112222121112112211212111221221121221111111111111111111111", "positions_angstrom": [[3.617, 1.126, 7.412], [9.963, 2.045, 11.54], [7.898, 9.35, 11.032], [7.812, 0.28, 10.18], [2.63, 7.328, 5.585], [6.821, 5.87, 11.759], [2.344, 1.976, 11.433], [6.095, 4.151, 5.822], [6.081, 6.267, 15.712], [1.507, 3.139, 6.208], [9.418, 0.23, 6.039], [1.921, 8.089, 10.108], [2.141, 4.634, 5.969], [0.182, 6.115, 6.031], [6.238, 2.888, 10.158], [10.441, 2.784, 5.876], [6.279, 2.517, 6.012], [1.749, 6.162, 6.361], [7.219, 9.412, 6.89], [8.988, 1.961, 7.962], [6.354, 1.957, 12.636], [8.699, 0.697, 15.153], [2.459, 2.173, 5.311], [8.832, 9.543, 6.992], [6.725, 4.384, 12.322], [4.18, 8.294, 11.264], [9.089, 8.323, 10.566], [0.729, 10.31, 14.703], [9.32, 8.074, 6.595], [2.61, 7.685, 8.681], [4.846, 8.746, 6.352], [6.202, 2.205, 7.611], [6.778, 5.261, 6.812], [7.191, 6.945, 14.751], [9.443, 6.507, 6.967], [10.205, 1.208, 10.188], [8.629, 2.926, 11.357], [1.699, 2.822, 7.803], [9.465, 6.393, 8.598], [7.808, 2.2, 5.56], [10.128, 1.039, 14.463], [5.571, 6.148, 10.795], [3.26, 8.761, 6.128], [0.144, 6.076, 10.996], [5.09, 1.649, 5.296], [9.194, 1.832, 6.337], [2.732, 1.679, 9.894], [2.634, 7.769, 11.537], [9.324, 9.931, 8.49], [8.127, 5.968, 10.855], [3.969, 6.852, 8.994], [2.619, 8.9, 7.606], [6.53, 4.688, 8.312], [9.879, 1.203, 12.878], [7.002, 2.96, 11.591], [3.077, 2.262, 8.439], [6.088, 8.315, 7.258], [6.265, 6.781, 6.768], [9.394, 6.736, 10.212], [3.367, 2.974, 12.14], [3.602, 1.123, 5.781], [2.08, 0.612, 12.202], [8.343, 5.433, 6.468], [1.749, 6.509, 7.969], [6.48, 8.482, 11.054], [7.766, 9.711, 12.6], [5.746, 3.326, 8.689], [9.014, 0.828, 9.175], [5.161, 7.545, 10.065], [5.972, 8.356, 8.891], [3.092, 10.142, 5.278], [4.138, 3.494, 8.539], [3.119, 1.469, 14.698], [0.226, 8.004, 21.698], [0.275, 9.755, 23.653], [4.421, 4.341, 14.196], [1.641, 9.754, 22.178], [0.977, 5.034, 17.478], [1.555, 2.859, 20.057], [6.889, 2.747, 22.197], [7.085, 7.936, 19.256], [5.478, 1.002, 21.708], [5.61, 4.548, 19.556], [1.557, 8.069, 18.039], [9.481, 4.498, 23.289], [9.698, 9.659, 17.226], [8.333, 9.751, 23.718], [0.335, 8.052, 19.621], [1.056, 7.515, 15.556], [8.001, 4.497, 21.91], [0.991, 5.276, 14.106], [6.889, 6.248, 22.196], [3.076, 9.752, 23.713], [8.335, 6.251, 23.718], [1.64, 2.753, 22.176], [4.428, 1.195, 18.589], [1.051, 9.396, 16.529], [5.615, 10.314, 16.432], [3.138, 9.635, 15.985], [6.893, 9.749, 22.192], [1.182, 9.8, 20.049], [3.391, 6.043, 16.131], [5.519, 2.747, 23.669], [5.474, 4.496, 21.71], [1.639, 6.254, 22.178], [2.755, 8.004, 21.894], [6.813, 9.739, 20.042], [8.004, 7.999, 21.905], [9.479, 8.0, 23.288], [0.348, 4.383, 19.438], [6.601, 6.167, 20.024], [5.475, 7.992, 21.71], [8.334, 2.747, 23.722], [9.482, 1.0, 23.287], [5.52, 6.245, 23.669], [2.782, 10.143, 13.814], [0.224, 4.502, 21.697], [6.104, 1.02, 19.438], [5.378, 2.406, 15.636], [0.297, 2.361, 15.085], [0.277, 2.753, 23.654], [3.962, 1.145, 16.588], [6.652, 2.825, 20.051], [4.222, 4.501, 23.291], [5.519, 9.749, 23.659], [10.383, 5.79, 15.663], [6.861, 8.585, 14.892], [2.758, 1.001, 21.892], [6.998, 8.409, 17.395], [4.223, 8.0, 23.291], [4.438, 7.66, 18.054], [6.798, 6.81, 13.13], [4.793, 4.371, 16.091], [2.754, 4.506, 21.894], [0.275, 6.251, 23.655], [4.672, 2.416, 13.64], [0.229, 1.007, 21.696], [4.224, 1.0, 23.289], [1.735, 0.869, 17.417], [1.296, 6.238, 19.932], [8.006, 0.999, 21.902], [7.794, 10.184, 16.554], [3.077, 2.752, 23.705], [3.077, 6.254, 23.71], [2.727, 6.227, 12.113], [0.886, 2.928, 11.544], [7.531, 1.221, 17.922], [2.025, 8.437, 12.883], [2.638, 6.759, 14.283], [3.234, 3.194, 16.801], [10.298, 2.575, 18.244], [1.242, 2.821, 16.69], [8.991, 7.674, 19.236], [4.672, 0.065, 13.211], [8.743, 6.661, 14.995], [1.217, 4.955, 12.107], [8.294, 3.35, 17.742], [6.308, 4.15, 17.69], [3.818, 5.008, 19.005], [5.876, 9.008, 12.974], [4.28, 8.081, 14.256], [8.918, 4.528, 19.195], [5.03, 8.338, 16.246], [9.127, 4.283, 16.29], [0.911, 1.149, 19.309], [2.829, 6.424, 18.017]]}, "structure_after_r2SCAN": {"cell_angstrom": [10.5, 10.5, 29.0], "elements": "O Si Si O O Si Si O O Si O O O O O O Si Si O O O O O Si O O O O O Si O O Si Si Si O O O O O Si O Si O O Si O Si O O O O O O Si Si Si O Si O Si O O O O O Si Si Si O O O O O O O Hf O O Hf Hf O Hf O Hf O O Hf O O O Hf O O Hf O Hf O O Hf O O O O Hf O O O Hf Hf O O O Hf O Hf O Hf O O O Hf O Hf O Hf O O O Hf O O Hf O O Hf O Hf O O O Hf O O O O O O Sc O O Sc O O O Sc Zr O O Zr O O Zr O Sc Zr", "tags": "0111011010010010000011001111000001011000110100110100011000110100110110001221211212112121121222211112112222122112222121112112211212111221221121221111111111111111111111", "positions_angstrom": [[3.617, 1.126, 7.412], [9.965, 2.099, 11.497], [7.926, 9.369, 11.02], [7.827, 0.3, 10.172], [2.63, 7.328, 5.585], [6.816, 5.938, 11.777], [2.344, 2.049, 11.428], [6.095, 4.151, 5.822], [6.026, 6.474, 15.693], [1.507, 3.139, 6.208], [9.418, 0.23, 6.039], [1.91, 8.117, 10.092], [2.141, 4.634, 5.969], [0.182, 6.115, 6.031], [6.236, 2.916, 10.169], [10.441, 2.784, 5.876], [6.279, 2.517, 6.012], [1.749, 6.162, 6.361], [7.219, 9.412, 6.89], [8.988, 1.961, 7.962], [6.393, 2.037, 12.657], [8.758, 0.796, 15.16], [2.459, 2.173, 5.311], [8.832, 9.543, 6.992], [6.744, 4.445, 12.335], [4.177, 8.359, 11.233], [9.122, 8.346, 10.565], [0.751, 10.429, 14.673], [9.32, 8.074, 6.595], [2.61, 7.685, 8.681], [4.846, 8.746, 6.352], [6.202, 2.205, 7.611], [6.778, 5.261, 6.812], [7.153, 7.132, 14.739], [9.443, 6.507, 6.967], [10.218, 1.241, 10.165], [8.64, 2.992, 11.321], [1.699, 2.822, 7.803], [9.465, 6.393, 8.598], [7.808, 2.2, 5.56], [10.152, 1.143, 14.396], [5.562, 6.187, 10.813], [3.26, 8.761, 6.128], [0.162, 6.082, 10.988], [5.09, 1.649, 5.296], [9.194, 1.832, 6.337], [2.745, 1.702, 9.904], [2.626, 7.851, 11.522], [9.324, 9.931, 8.49], [8.128, 6.031, 10.88], [3.969, 6.852, 8.994], [2.619, 8.9, 7.606], [6.53, 4.688, 8.312], [9.851, 1.236, 12.82], [7.023, 3.024, 11.586], [3.077, 2.262, 8.439], [6.088, 8.315, 7.258], [6.265, 6.781, 6.768], [9.408, 6.752, 10.209], [3.343, 3.092, 12.117], [3.602, 1.123, 5.781], [2.086, 0.702, 12.217], [8.343, 5.433, 6.468], [1.749, 6.509, 7.969], [6.496, 8.521, 11.041], [7.781, 9.758, 12.582], [5.746, 3.326, 8.689], [9.026, 0.834, 9.167], [5.154, 7.566, 10.06], [5.972, 8.356, 8.891], [3.092, 10.142, 5.278], [4.138, 3.494, 8.539], [3.176, 1.591, 14.63], [0.1, 8.255, 21.603], [0.148, 10.006, 23.558], [4.422, 4.523, 14.13], [1.514, 10.005, 22.083], [0.924, 5.287, 17.406], [1.438, 3.098, 19.971], [6.763, 2.998, 22.101], [6.928, 8.153, 19.194], [5.352, 1.253, 21.613], [5.507, 4.764, 19.471], [1.551, 8.308, 18.026], [9.355, 4.749, 23.193], [9.733, 9.875, 17.374], [8.207, 10.002, 23.623], [0.192, 8.319, 19.513], [1.062, 7.713, 15.543], [7.874, 4.748, 21.814], [0.975, 5.443, 14.088], [6.763, 6.499, 22.101], [2.95, 10.003, 23.617], [8.209, 6.502, 23.623], [1.514, 3.004, 22.08], [4.365, 1.545, 18.543], [1.054, 9.623, 16.529], [5.615, 10.538, 16.49], [3.141, 9.838, 16.024], [6.766, 10.0, 22.097], [1.057, 10.054, 19.968], [3.363, 6.247, 16.096], [5.393, 2.998, 23.574], [5.347, 4.748, 21.615], [1.513, 6.505, 22.083], [2.629, 8.255, 21.799], [6.69, 9.975, 19.944], [7.877, 8.25, 21.81], [9.353, 8.251, 23.193], [0.258, 4.639, 19.352], [6.494, 6.373, 19.944], [5.349, 8.244, 21.614], [8.208, 2.998, 23.626], [9.355, 1.251, 23.192], [5.394, 6.496, 23.574], [2.844, 10.233, 13.8], [0.097, 4.753, 21.601], [6.037, 1.275, 19.358], [5.361, 2.612, 15.61], [0.319, 2.493, 14.945], [0.15, 3.004, 23.558], [3.923, 1.372, 16.557], [6.576, 3.07, 19.974], [4.096, 4.752, 23.195], [5.392, 10.0, 23.564], [10.361, 6.005, 15.616], [6.789, 8.761, 14.84], [2.631, 1.252, 21.797], [7.012, 8.606, 17.321], [4.096, 8.251, 23.195], [4.461, 7.841, 18.035], [6.767, 6.9, 13.134], [4.746, 4.585, 16.026], [2.627, 4.757, 21.799], [0.149, 6.502, 23.559], [4.694, 2.585, 13.61], [0.102, 1.258, 21.601], [4.097, 1.251, 23.194], [1.686, 1.111, 17.335], [1.174, 6.495, 19.849], [7.88, 1.25, 21.806], [7.806, 10.4, 16.6], [2.95, 3.003, 23.61], [2.95, 6.505, 23.614], [2.734, 6.328, 12.134], [0.88, 2.981, 11.524], [7.52, 1.476, 17.881], [2.014, 8.556, 12.84], [2.599, 6.923, 14.259], [3.154, 3.408, 16.678], [10.218, 2.807, 18.143], [1.161, 3.052, 16.585], [8.837, 7.884, 19.227], [4.68, 0.199, 13.103], [8.703, 6.892, 15.018], [1.269, 4.998, 12.111], [8.239, 3.577, 17.63], [6.242, 4.381, 17.618], [3.705, 5.203, 18.94], [5.87, 9.139, 12.915], [4.199, 8.33, 14.246], [8.841, 4.778, 19.065], [5.015, 8.564, 16.232], [9.146, 4.435, 16.167], [0.804, 1.392, 19.21], [2.768, 6.65, 17.969]]}, "run_times": ["melt and quench of 2 cells with the learned potential PET-MAD, 64 runs (166 atoms): 2,042 to 5,586 s each on 4 vCPUs (AMD EPYC, Intel Xeon).", "r²SCAN relaxation, 128 runs (166 atoms): 121 to 901 s each on 16 vCPUs (AMD EPYC, Intel Xeon).", "HSE06 single point, 4 runs (166 atoms): 577 to 1,641 s each on 16 vCPUs (AMD EPYC, Intel Xeon)."]}